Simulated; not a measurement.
{"formula": "BaPtSbO6", "space_group": "P312", "property": "Bader charges", "method": {"name": "r²SCAN, with Bader's analysis of the density", "program": "our DFT code", "known_error": "In our tests on over 100 crystals, our DFT code's and VASP's mean charges of an element differed by 0.01 e in the median, and by about 0.3 e at most, in perchlorates, where our DFT code's match a calculation with all the electrons."}, "notes": ["Sites are numbered by element in the order of the structure's list, and are given only where an element's atoms differ by 0.05 e or more.", "A range is over the atoms of one site, which the magnetic order or its distortion makes unlike.", "A Bader charge is not an oxidation state: in a salt it's usually smaller, and in an alloy it also counts how the atoms share the space.", "Our own script averages the atoms' charges, and gives any maximum of the density on a bond between two like atoms of a non-metal or metalloid to those atoms.", "Electrons between the atoms, as in an electride, count as an atom's unless the density has a maximum there.", "The values leave out spin–orbit coupling.", "The remaining notes are on the crystal's structure and ground state.", "Without a U, r²SCAN can turn an insulating oxide or halide with moments into a metal.", "The magnetic orders were compared without spin–orbit coupling, which is strong on Pt, and can change which is lowest.", "r²SCAN can give a metal moments that are too large, or that the real one lacks, and can choose the wrong order."], "caution": "The crystal's structure or ground state is in some doubt; see the notes after the results.", "values": {"mean_charges_e": {"Ba": 1.71, "Pt": 1.82, "Sb": 2.99, "O": -1.09}, "charges_of_unlike_sites_e": {"O": {"from": -1.12, "to": -1.03}}, "mean_basin_volumes_Å3": {"Ba": 26.2, "Pt": 12.1, "Sb": 9.3, "O": 15.4}}, "structure": {"cell": {"a": 5.289, "c": 5.819}, "sites": [["Ba", "1a", 0, 0, 0], ["Pt", "1d", "1/3", "2/3", 0.5], ["Sb", "1f", "2/3", "1/3", 0.5], ["O", "6l", 0.0025, 0.3797, 0.3097]], "relaxed_in": "r²SCAN", "starting_structure": "a calculated one from the Alexandria database"}, "ground_state": {"method": "r²SCAN", "program": "our DFT code", "energy_above_hull_meV_per_atom": 52, "magnetic_order": "ferromagnetic", "kind_of_order_is_decided_in_this_method": false}, "notes_on_the_results": {"notes": ["The remaining notes are on the crystal's structure and ground state.", "The magnetic order is undecided, since the lowest states are too close to rank with confidence.", "A distortion to a lower symmetry strains the crystal by up to 1.5% and shifts atoms by up to 0.04 Å, which is averaged out in the structure that is given."]}, "run_times": {"this_property": ["Our DFT code, r²SCAN single point with Bader charges (9 atoms, 700 k-points, spin-polarised): 45 s on 16 vCPUs (AMD EPYC)."]}}